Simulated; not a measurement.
{"property": "core-level binding energies and their shifts (XPS)", "surface": "Si₀.₅Ge₀.₅(100), with OH on each dimer's Si and H on its Ge, on alternate sides of the row", "species": "AlMe3 (trimethylaluminium), after a reaction on the surface. It is split into C2H7AlO (with OH from the slab, with no bond to the surface) and CH3 (bonded to the surface's Si). Within the adsorbate 1 Al–C bond opened. Within the slab 1 Si–O bond opened.", "structure_from": "r²SCAN+rVV10 in our DFT code relaxed it, after a search with a learned potential. That search was for the whole adsorbate and met this product on the way, so other products may lie lower, and the barrier to it wasn't calculated. In that functional it lies at -1.72 eV from the clean slab and the free adsorbate.", "series": ["Core levels of the products of the adsorption of the methylaluminium chlorides on Si₀.₅Ge₀.₅(100), with OH on each dimer's Si and H on its Ge, on alternate sides of the row, changing the number of Cl", "Core levels of the products of the adsorption of compounds of Al on Si₀.₅Ge₀.₅(100), with OH on each dimer's Si and H on its Ge, on alternate sides of the row, changing the ligands", "Core levels of the products of the adsorption of the compounds MMe3 on Si₀.₅Ge₀.₅(100), with OH on each dimer's Si and H on its Ge, on alternate sides of the row, changing the central atom M", "Core levels of the products of the adsorption of AlMe3 on the hydroxylated (100) faces of Si and Ge, changing the share of Ge", "Core levels of the products of the adsorption of AlMe3 on Si₀.₅Ge₀.₅(100), changing how the surface is ended"], "slab": "The slab was cut from the bulk crystal, with 7 atomic layers and an H-capped back. The lowest 2 layers and their H are held. The best arrangements from annealing with the learned potential PET-MAD-S were at most 0.01 eV lower in DFT. Here its cell has 28 Si, 28 Ge, 33 H, 4 O, Al and 3 C in all, on 1.22 nm², which makes 0.82 of the added species per nm². The alloy is one random arrangement, with each layer half Ge and every dimer Si–Ge, whereas Ge gathers at a real face.", "definition": "A binding energy is the energy that takes one electron out of that atom's core shell, with the other electrons relaxed and the nuclei held, as in the main line of an X-ray photoelectron spectrum (XPS). It counts from the clean face's vacuum level, with the substrate's own lines held where they are on the clean face, as spectra are aligned in practice. A measured spectrum counts from the sample's Fermi level, and so lies several eV lower, so it's the distances between the lines here, the substrate's included, that compare with one. A shift is this line less the other, so that a positive one is a higher binding energy. Its initial-state part is the change in the depth of the shell's Kohn–Sham level without a hole, and its final-state part is the rest, which is negative where the hole is better screened. Satellites, multiplets and vibrations are left out.", "method": "Plane-wave PAW DFT in VASP 6.6.1, in r²SCAN, HSE06 and PBEsol, all on that one structure, with a cutoff of 450 eV, real-space projectors, Gaussian smearing of 0.05 eV, a shifted 2×2 mesh, and the Coulomb kernel cut off across the vacuum. The PAW files are Si_GW, Ge_d, H, O, Al_GW and C. Each energy is the difference of two self-consistent total energies, with and without the hole (ΔSCF). The hole is spherical and has no spin, and the rest of the core is frozen. The runs have no spin. The electron leaves the slab. Our own classical correction turns the thin slab, with a hole in every cell, into a thick solid with one hole. It treats the hole as a charge in a layered dielectric (after Komsa and Pasquarello, Phys. Rev. Lett. 110, 095505, 2013), whose permittivity is the slab's own answer to a field in r²SCAN. With a hole the bands' fillings are held, with few or no empty bands, so VASP's warnings of too few bands and of their order are expected. The energy is minimised until a step gains under 3 meV, or for at most 16 steps (twice, if those still gain over 30), in PBEsol from the ground state's orbitals, and then in each other functional from the last one's. That aims at the state which grows out of the ground state, though where the hole pulls an empty level down, electrons can drift into it. Ge's 3d shell is in the valence, so a hole in its 3p shell stands in for one in 3d. HSE06 took one point of that mesh, plus r²SCAN's change from there to the whole mesh. Charges are Bader's, from critic2, and count the hole's own. They're only a rough guide to a shift, since a hole makes its atom's basin swell, and the border between two atoms of one element moves easily. So a species' gain of Bader electrons overstates what the hole draws from the slab, most of all where its atom is bonded to the surface. A bond here is a distance within about 0.4 Å of the sum of two covalent radii. For H that is 0.3 Å, so a line's fragment may be named without an H that bridges to the surface.", "scale": "The calculation gives only differences, so each functional is made to match one measured line of each element, which no shift depends on: Al 2p3/2 at 72.7 eV from the Fermi level in aluminium (as given by Preobrajenski et al., 2021), with HSE06 made to match r²SCAN on AlCl3 gas instead; C 1s at 290.84 eV in CH4 gas (as given by Wang and Chong, 2025); Si 2p3/2 at 107.1 eV in SiH4 gas (our estimate from the 107.3 eV that Ozaki et al., 2016 give for Si 2p, which we take for the doublet's centre); O 1s at 539.9 eV in H2O gas (as given by Ozaki et al., 2016); Ge 3d5/2 at 36.85 eV in GeH4 gas (our estimate from the unresolved doublet's 36.9 eV in Perry and Jolly, 1973, on a later calibration). ", "known_errors": "Our lab check was on bare and ended faces of Si, Ge, diamond and SiC, small organic molecules on Si and Ge, and bare III–V faces. r²SCAN missed 31 measured shifts between two lines of one element in one sample by 0.12 eV on average, or 25% of their mean size (HSE06 by 0.12 eV and PBEsol by 0.14 eV), and by 0.6 at most, and had the right sign in 24 of the 25 of 0.2 eV or more. It missed 6 distances between lines of unlike elements by 0.17 eV on average, or 0.06% (HSE06 by 0.16 eV and PBEsol by 0.24 eV), and by 0.3 at most. In a change of those from one species or surface to another it missed by 0.23 eV, or 25% of the changes' mean size. That met our own marks. It had no case like this one, with such a species on this sort of substrate, so these values' errors may be larger. The scale of Al is set in a metallic crystal, and carries over to other materials less well. On such scales r²SCAN's binding energies of gases were off from measurements by -0.1 to +0.1 eV for Sn, -1.2 to -0.3 eV for Ti, -1.1 to -0.3 eV for Cr, +0.3 to +0.4 eV for Fe and +0.2 to +0.9 eV for Co (at most 0.3%), and no other element was tested. A distance between such a line and another element's has that error too, and shifts between like compounds should be surer. On the molecules by which we chose the PAW files, r²SCAN's shifts differed on average from those of all-electron PySCF, whose whole core relaxes, by 0.15 eV for Al (6%; 6 molecules; 0.09 eV in the final-state part alone), 0.05 eV for C (1%; 10 molecules; 0.03 eV in the final-state part alone), 0.18 eV for Si (7%; 6 molecules; 0.11 eV in the final-state part alone), 0.03 eV for O (2%; 8 molecules; 0.05 eV in the final-state part alone) and 0.04 eV for Ge (1%; 5 molecules; 0.10 eV in the final-state part alone). In tests on a few insulators and semiconductors, a line moved by 0.03 eV on average and 0.16 at most with the holes twice as far apart, at the same coverage (21 holes, in PBEsol); by 0.03 eV on average and 0.10 at most with a thicker slab (9 holes, in PBEsol); by 0.01 eV on average and 0.08 at most with a finer k-mesh (15 holes, in PBEsol); by 0.03 eV on average and 0.13 at most with a cutoff of 600 eV and exact projectors (9 holes, in r²SCAN). Between our thin slabs of one compound, the distance of the substrate's own lines from each other varies by up to about 0.4 eV (0.7 in SrTiO₃). No shift of a surface species from a free molecule was checked against measurements, and such a one also has the error of the face's vacuum level. The lines are for this coverage, and include the field of the species in the other cells. In three PBEsol tests outside metals, a quarter of the coverage moved a line by 0.14 to 0.37 eV, or 14 to 27% of the species' change to the vacuum level. A line also depends on its structure: bonds 0.02 Å shorter moved one molecule's Hf 4f by 0.22 eV.", "substrate": {"about": "Its own lines are of a hole on one atom near the clean slab's middle, which is only 6 Å under its outermost atoms, moved by their initial-state shifts to the mean of that element's atoms there.", "binding_energy_eV": {"Si 2p3/2": {"r²SCAN": 103.64, "HSE06": 103.74, "PBEsol": 103.76}, "Ge 3d5/2": {"r²SCAN": 33.32, "HSE06": 33.42, "PBEsol": 33.37}}, "standard_deviation_of_those_atoms'_levels_in_r²SCAN_eV": {"Si": 0.15, "Ge": 0.1}, "electronic_permittivity_in_the_slab's_middle_in_r²SCAN": 12.2, "change_of_the_vacuum_level_from_the_clean_face's_in_r²SCAN_eV": 0.24}, "lines": [{"line": "Al 2p3/2", "atom": "Al1", "which_is": "Al in C2H6Al, bonded to 2 C, and to O of the surface", "atoms_like_it_with_itself": 1, "bond_lengths_ang": {"C": [1.95, 1.96], "surface O": [1.74]}, "height_over_the_clean_face's_outermost_heavy_atom_ang": 1.3, "binding_energy_eV": {"r²SCAN": 77.82, "HSE06": 77.82, "PBEsol": 77.71}, "shifts": [{"from": "free AlMe3's Al bonded to 3 C", "eV": {"r²SCAN": -1.52, "HSE06": -1.48, "PBEsol": -1.61}, "initial-state_part_in_r²SCAN_eV": 0.16, "final-state_part_in_r²SCAN_eV": -1.68}], "in_r²SCAN": {"bader_charge_without_and_with_the_hole_e": [2.31, 2.4], "species'_gain_of_bader_electrons_with_the_hole": 0.38, "correction_for_the_hole's_images_already_included_eV": 2.9}}, {"line": "C 1s", "atom": "C2", "which_is": "C in CH3, bonded to 3 H, and to Si of the surface", "atoms_like_it_with_itself": 1, "bond_lengths_ang": {"H": [1.09, 1.09, 1.09], "surface Si": [1.89]}, "height_over_the_clean_face's_outermost_heavy_atom_ang": 0.2, "binding_energy_eV": {"r²SCAN": 288.54, "HSE06": 288.57, "PBEsol": 288.55}, "shifts": [{"from": "free AlMe3's C bonded to 3 H and Al", "eV": {"r²SCAN": -0.91, "HSE06": -0.91, "PBEsol": -0.99}, "initial-state_part_in_r²SCAN_eV": 1.07, "final-state_part_in_r²SCAN_eV": -1.98}], "in_r²SCAN": {"bader_charge_without_and_with_the_hole_e": [-0.68, -1.4], "species'_gain_of_bader_electrons_with_the_hole": 0.27, "correction_for_the_hole's_images_already_included_eV": 2.67}}, {"line": "C 1s", "atom": "C3", "which_is": "C in C2H6Al, bonded to 3 H and Al", "atoms_like_it_with_itself": 2, "bond_lengths_ang": {"H": [1.09, 1.09, 1.09], "Al": [1.95]}, "height_over_the_clean_face's_outermost_heavy_atom_ang": 2.6, "binding_energy_eV": {"r²SCAN": 288.14, "HSE06": 288.19, "PBEsol": 288.22}, "shifts": [{"from": "free AlMe3's C bonded to 3 H and Al", "eV": {"r²SCAN": -1.31, "HSE06": -1.28, "PBEsol": -1.32}, "initial-state_part_in_r²SCAN_eV": 0.0, "final-state_part_in_r²SCAN_eV": -1.31}], "in_r²SCAN": {"bader_charge_without_and_with_the_hole_e": [-0.73, -1.38], "species'_gain_of_bader_electrons_with_the_hole": 0.15, "range_of_the_like_atoms'_initial-state_shifts_from_this_one_eV": [0.0, 0.12], "correction_for_the_hole's_images_already_included_eV": 3.22}}, {"line": "Si 2p3/2", "atom": "Si4", "which_is": "surface Si bonded to Si and 2 Ge, and to C of the species", "atoms_like_it_with_itself": 1, "bond_lengths_ang": {"Si": [2.35], "Ge": [2.39, 2.45], "species C": [1.89]}, "height_over_the_clean_face's_outermost_heavy_atom_ang": -1.5, "binding_energy_eV": {"r²SCAN": 103.91, "HSE06": 104.0, "PBEsol": 104.0}, "shifts": [{"from": "the substrate's own line", "eV": {"r²SCAN": 0.27, "HSE06": 0.27, "PBEsol": 0.24}, "initial-state_part_in_r²SCAN_eV": 0.04, "final-state_part_in_r²SCAN_eV": 0.23}], "in_r²SCAN": {"bader_charge_without_and_with_the_hole_e": [0.98, -0.24], "correction_for_the_hole's_images_already_included_eV": 2.4}}, {"line": "O 1s", "atom": "O5", "which_is": "surface O bonded to H, and to Al of the species", "atoms_like_it_with_itself": 1, "bond_lengths_ang": {"H": [0.96], "species Al": [1.74]}, "hydrogen_bonds": ["accepted from O, 1.62 Å from the H"], "height_over_the_clean_face's_outermost_heavy_atom_ang": 0.6, "binding_energy_eV": {"r²SCAN": 536.3, "HSE06": 536.25, "PBEsol": 536.3}, "in_r²SCAN": {"bader_charge_without_and_with_the_hole_e": [-1.43, -0.86], "correction_for_the_hole's_images_already_included_eV": 2.82}}], "agreement_of_the_functionals": {"shifts_whose_sign_they_agree_on": 4, "shifts_whose_sign_they_disagree_on": 0, "their_mean_span": "0.07 eV, or 7% of the shifts' mean size"}, "clean_face's_top_atoms'_binding_energies_in_r²SCAN_eV": ["O bonded to H and Si, 0.0 Å deep: 536.54", "Si bonded to O and 3 Ge, 1.5 Å deep: 104.56", "Si bonded to O, Si and 2 Ge, 1.6 Å deep: 104.53", "Si bonded to O, 2 Si and Ge, 1.6 Å deep: 104.51"], "structure": {"about": "In Å, with z along the outward normal. The atoms with lines are numbered, and the rest of the species and the slab's nearest atoms follow.", "cell_ang": [[11.067, 0.0, 0.0], [0.0, 11.067, 0.0], [0.0, 0.0, 25.0]], "atoms": ["Al1 0.00 0.00 0.00", "C2 2.15 3.39 -1.04", "C3 -0.55 1.27 1.37", "Si4 1.60 3.80 -2.80", "O5 1.62 0.07 -0.65", "H 1.34 2.92 -0.47", "H 2.44 4.30 -0.53", "H 3.02 2.73 -1.07", "C -0.67 -1.83 -0.15", "H -1.58 -1.97 0.44", "H 0.07 -2.54 0.22", "H -0.86 -2.11 -1.20", "H -1.64 1.34 1.43", "H -0.20 0.95 2.36", "H -0.17 2.28 1.22", "H 2.22 0.80 -0.50", "H 2.22 -1.39 -0.97", "H -2.83 -2.32 -0.94", "H -0.93 0.92 -1.38", "Si 0.69 2.04 -4.08", "Ge 3.40 4.76 -4.04", "Ge -0.16 5.50 -2.81", "O 2.48 -2.33 -1.19", "O -3.73 -2.06 -1.19", "H -6.14 0.42 -1.39", "H -0.61 5.81 -1.36", "H 4.80 6.25 -1.37", "Ge -2.16 -0.79 -4.01", "Ge -1.22 1.18 -2.92", "Si -4.00 -1.68 -2.77", "Ge 0.82 7.43 -3.95"]}, "run_times": ["the ground state of a slab in VASP, in PBEsol and then r²SCAN, with its answer to a field (97 atoms): 679 s on 16 vCPUs (Intel Xeon).", "the ground state of a slab in VASP, in PBEsol and then r²SCAN and then HSE06 (97 atoms): 1,640 s on 16 vCPUs (Intel Xeon).", "a core hole of a slab in VASP, in PBEsol and then r²SCAN, 5 runs (97 atoms): 486 to 688 s each on 16 vCPUs (AMD EPYC, Intel Xeon).", "a core hole of a slab in VASP, in PBEsol and then r²SCAN and then HSE06, 5 runs (97 atoms): 761 to 1,080 s each on 16 vCPUs (AMD EPYC, Intel Xeon)."]}